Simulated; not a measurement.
{"formula": "Ba2SrMoO6", "space_group": "I4/m", "property": "phonon spectrum", "method": {"name": "harmonic phonons by finite displacements in r²SCAN", "program": "Our DFT code for the forces and phonopy 4.13 for the interpolation, with our own scripts for the force constants and sums", "known_error": "In our tests of r²SCAN, 11 of 136 crystals with a measured structure had an imaginary mode, and in 7 crystals whose lowest mode was at 20i to 73i cm⁻¹, VASP's lay within 9 cm⁻¹ of it."}, "notes": ["The force constants are from frozen waves at 4 distinct wavevectors, on a superlattice that is at least 12 Å across.", "The LO–TO splitting is from Born charges and ε∞ found by perturbation theory in our DFT code with r²SCAN.", "The zone's boundary is listed only where a wave doubles the cell.", "The dispersion's lines are in the reciprocal axes of the conventional cell, and run from Γ up to the wave that doubles the primitive cell. A point with * is interpolated, which is least sure for the lowest branches, and can make a real mode imaginary. At ζ = 0 the longitudinal modes have their shift for that direction. A mode with * that lies below the lowest calculated one may be the interpolation's own error.", "A negative frequency is an imaginary one.", "Wavevectors q are in the reciprocal axes of the conventional cell.", "The remaining notes are on the crystal's structure and ground state.", "The gap in r²SCAN is typically 20 to 30% too narrow, by our tests."], "caution": "Some of these results are doubtful; see the notes after them.", "structure": {"cell": {"a": 6.016, "c": 8.695}, "sites": [["Ba", "4d", 0, 0.5, 0.25], ["Sr", "2a", 0, 0, 0], ["Mo", "2b", 0, 0, 0.5], ["O", "4e", 0, 0, 0.2779], ["O", "8h", 0.2266, 0.3344, 0]], "relaxed_in": "r²SCAN", "starting_structure": "a calculated one from the Open Quantum Materials Database"}, "values": {"has_imaginary_modes": true, "most_imaginary_frequency_cm-1": -23, "most_imaginary_at": "Γ", "highest_frequency_cm-1": 785, "optical_frequencies_at_gamma_cm-1": [-23, -23, 92, 92, 104, 104, 106, 126, 157, 157, 189, 191, 208, 208, 225, 315, 318, 318, 396, 396, 412, 530, 530, 540, 544, 544, 785], "frequencies_at_zone_boundary_cm-1": {"q = (1/2, 1/2, 0)": [32, 57, 64, 73, 73, 91, 104, 105, 107, 117, 156, 168, 175, 178, 196, 206, 221, 239, 346, 355, 376, 392, 410, 433, 534, 535, 539, 576, 646, 780], "q = (1/2, 0, 1/2)": [42, 54, 58, 70, 73, 78, 108, 119, 120, 133, 152, 174, 177, 186, 199, 203, 223, 232, 324, 332, 384, 394, 405, 430, 534, 541, 543, 543, 705, 778], "q = (0, 0, 1)": [44, 44, 58, 58, 67, 97, 97, 114, 126, 151, 151, 152, 152, 180, 204, 219, 222, 222, 343, 343, 375, 375, 428, 437, 523, 523, 559, 563, 654, 778]}, "dispersion_cm-1": {"(ζ, 0, 0)": {"ζ = 0": [-23, -23, 0, 0, 0, 92, 104, 104, 106, 123, 126, 157, 182, 189, 191, 208, 225, 232, 315, 318, 391, 396, 396, 412, 530, 540, 544, 544, 696, 785], "ζ = 1/12*": [-26, -11, 15, 23, 26, 93, 103, 104, 105, 121, 127, 158, 180, 190, 192, 209, 225, 232, 315, 318, 391, 396, 397, 412, 530, 541, 544, 544, 697, 785], "ζ = 1/2*": [38, 52, 60, 66, 76, 82, 115, 117, 119, 127, 135, 164, 173, 202, 205, 211, 223, 230, 326, 338, 378, 386, 421, 423, 529, 539, 549, 550, 695, 781], "ζ = 1": [44, 44, 58, 58, 67, 97, 97, 114, 126, 151, 151, 152, 152, 180, 204, 219, 222, 222, 343, 343, 375, 375, 428, 437, 523, 523, 559, 563, 654, 778]}, "(ζ, ζ, 0)": {"ζ = 0": [-23, -23, 0, 0, 0, 92, 104, 104, 106, 123, 126, 157, 182, 189, 191, 208, 225, 232, 315, 318, 391, 396, 396, 412, 530, 540, 544, 544, 696, 785], "ζ = 1/8*": [-31, 26, 35, 45, 54, 93, 100, 102, 103, 124, 127, 160, 177, 193, 194, 216, 222, 224, 318, 321, 394, 394, 402, 410, 532, 542, 544, 545, 696, 785], "ζ = 1/4*": [-24, 46, 57, 78, 83, 91, 95, 98, 107, 127, 132, 166, 169, 196, 198, 206, 220, 229, 327, 331, 388, 401, 405, 415, 539, 543, 544, 544, 688, 783], "ζ = 1/2": [32, 57, 64, 73, 73, 91, 104, 105, 107, 117, 156, 168, 175, 178, 196, 206, 221, 239, 346, 355, 376, 392, 410, 433, 534, 535, 539, 576, 646, 780]}, "(0, 0, ζ)": {"ζ = 0": [-23, -23, 0, 0, 0, 92, 92, 104, 104, 106, 140, 157, 157, 189, 208, 208, 225, 242, 318, 318, 396, 396, 405, 412, 530, 530, 540, 544, 702, 785], "ζ = 1/12*": [-25, -25, 17, 17, 19, 92, 92, 104, 104, 105, 140, 157, 157, 189, 208, 208, 225, 240, 318, 318, 396, 396, 405, 413, 530, 530, 540, 544, 702, 785], "ζ = 1/2*": [26, 26, 63, 63, 89, 94, 95, 95, 108, 108, 162, 162, 167, 182, 191, 217, 217, 220, 328, 328, 388, 388, 414, 426, 527, 527, 545, 551, 690, 779], "ζ = 1": [44, 44, 58, 58, 67, 97, 97, 114, 126, 151, 151, 152, 152, 180, 204, 219, 222, 222, 343, 343, 375, 375, 428, 437, 523, 523, 559, 563, 654, 778]}}, "density_of_states": {"bin_width_cm-1": 40, "percent_of_modes": [2, 16, 11, 10, 11, 11, 0, 0, 6, 7, 7, 0, 0, 12, 1, 0, 1, 2, 0, 3], "percent_imaginary": 0.3}, "mean_frequency_cm-1": null, "zero_point_energy_meV_per_atom": null, "vibrational_entropy_J_per_K_mol_atoms": null, "isochoric_heat_capacity_J_per_K_mol_atoms": null}, "ground_state": {"method": "r²SCAN", "program": "our DFT code", "energy_above_hull_meV_per_atom": 0, "magnetic_order": "none"}, "notes_on_the_results": {"notes": ["There are imaginary modes at 1 of the 4 wavevectors that were calculated. The lowest calculated mode is 23i cm⁻¹ at Γ. It has 81% of its kinetic energy on O and 19% on Ba. O moves furthest. So the crystal would probably distort at 0 K, unless zero-point motion prevents it. Heat can make such a structure stable, which harmonic phonons can't show.", "The optical frequencies at Γ are without the shift of the longitudinal modes, which takes none above the highest.", "The sums over the modes don't count as values, since they need every mode to be real. With every imaginary mode, which is 0.3% of all, taken as a real one of the same size, the sums over the zone give a mean frequency of 276 cm⁻¹, a zero-point energy of 51.3 meV per atom, and at 298 K an entropy of 27.9 and a heat capacity of 20.8 J/(K·mol of atoms). The lowest gap in the spectrum runs from 242 to 315 cm⁻¹."]}, "run_times": {"this_property": ["Our DFT code, r²SCAN single point, 13 runs (10 atoms, 128 k-points): 9 to 20 s each on 4 vCPUs (AMD EPYC), summing to 3.7 min.", "Our DFT code, r²SCAN single point, 34 runs (20 atoms, 64 k-points): 9 to 15 s each on 16 vCPUs (AMD EPYC), summing to 6.8 min.", "Our DFT code, r²SCAN DFPT permittivity and Born charges with their ground state (10 atoms, 5×5×5 k-mesh, further k-points of its own for the field's response): 17 s on 16 vCPUs (AMD EPYC).", "phonopy, phonon spectrum and thermal properties from given force constants (10 atoms): 5 s on 4 vCPUs (AMD EPYC).", "phonopy, phonon density of states from given force constants (10 atoms): 3 s on 4 vCPUs (AMD EPYC).", "phonopy, phonon dispersion from given force constants (10 atoms): 1 s on 4 vCPUs (AMD EPYC).", "Together these used 2.1 vCPU-hours."]}}